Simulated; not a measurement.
{"formula": "KCeSe4", "space_group": "P4/nbm", "property": "a calculation that gave no result", "of": {"calculation": "the electrons' response", "settings": {"functional": "hse06"}}, "method": {"name": "the electrons' response in HSE06, for the crystal as relaxed in r²SCAN+rVV10", "program": "dft"}, "notes": ["The remaining notes are on the crystal's structure and ground state.", "r²SCAN leaves the 4f electron of trivalent Ce at the Fermi level, which can make an insulator a metal. A partly filled 4f shell has several states in r²SCAN, and a calculation can end in one that is up to 0.1 eV per atom above the lowest.", "Beside the open 4f shell of trivalent Ce, Eu or Yb, the gap in r²SCAN+rVV10 usually opens at the 4f levels, and was 4 to 8 times too narrow in our tests on five oxides.", "r²SCAN+rVV10 can choose the wrong magnetic order, or give one to a crystal that really has none."], "caution": "The crystal's structure or ground state is in some doubt; see the notes after the results.", "structure": {"origin_choice": 2, "cell": {"a": 6.372, "c": 8.245}, "sites": [["K", "2a", 0.25, 0.25, 0], ["Ce", "2b", 0.25, 0.25, 0.5], ["Se", "8m", 0.1169, 0.8831, 0.2827]], "relaxed_in": "r²SCAN+rVV10", "starting_structure": "a calculated one from the Materials Project"}, "ground_state": {"method": "r²SCAN+rVV10", "program": "dft", "energy_above_hull_meV_per_atom": 21, "magnetic_order": "antiferromagnetic", "kind_of_order_is_decided_in_this_method": false}, "notes_on_the_results": {"notes": ["The electrons, or their response, did not reach self-consistency.", "The remaining notes are on the crystal's structure and ground state.", "The magnetic order is undecided, since the lowest states are too close to rank with confidence.", "The gap depends on the order: in r²SCAN+rVV10 and on the same k-points, another state, with a net moment of 1.0 μB per formula unit, has a gap that is 0.16 eV narrower."]}, "run_times": {"this_calculation": ["HSE06 single point (24 atoms, 16 k-points, spin-polarised): 18 min on 16 vCPUs (Intel Xeon).", "HSE06 DFPT permittivity and Born charges with their ground state, stopped by an error, 2 runs (24 atoms, 16 k-points, spin-polarised): 4.9 to 5.8 h each on 32 vCPUs (Intel Xeon).", "Together these used 349 vCPU-hours."]}}